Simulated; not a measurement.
{"property": "capture of carriers at a defect's level", "host": "monoclinic HfO₂", "formula": "HfO2", "space_group": "P2_1/c", "defect": "Zr on a site of Hf next to an interstitial F", "symbol": "Zr_Hf–F_i", "level": "(0/-1)", "method": "Every value is calculated by DFT, and not measured, in our plane-wave PAW DFT code. Each is under its method's name: the screened hybrid HSE06; DD-r²SCAN, which is r²SCAN with a share of 1/ε∞ = 0.22 of unscreened exact exchange; the middle-range hybrid HISS; or plain r²SCAN, whose gap is too narrow. The cell has 144 sites, on r²SCAN's lattice, with one mean-value k-point and smooth cutoffs centred on 510 eV (HSE06 and HISS) and 570 eV (DD-r²SCAN and r²SCAN). Each charge's start came from a search of many sites, shapes and spins in r²SCAN and HSE06, on an earlier build. HSE06 relaxed those starts. To find two states that a downhill path joins, one charge's structure is then given the other charge and relaxed. Each method relaxed both states at those spins, and followed each along the line through the minima, with closed shells kept unpolarised. Lower electronic states were searched for at both minima's structures, and not at the other points. The points take a looser SCF tolerance than the default, which moved a test's energy by under 0.2 meV. Where the carrier leaves its orbital on the defect, the difference of the two curves is extended as a straight line. Levels have Kumagai and Oba's correction (Phys. Rev. B 89, 195205), and count from that method's own band edges. The ions beyond the cell are added, as a second vibration that a point charge displaces, to the relaxation energies, Huang–Rhys factors, light, barriers and cross-sections. Cross-sections follow Alkauskas, Yan and Van de Walle (Phys. Rev. B 90, 075202), on each method's anharmonic curves. All take HSE06's electron–phonon coupling with the bands within 26 meV of the edge, uncorrected for the cell's charge, and a point charge's Sommerfeld factor at HSE06's harmonic mean mass. That analysis is by our own code. There is no spin–orbit coupling, dispersion term, vibrational entropy or narrowing of the gap by vibrations.", "lab_check": {"result": "This kind missed most of the marks that were set before it was compared with measurements. Only its levels passed. The figures are HSE06's, mostly for Si, Ge and GaN, and no gate oxide or silicon nitride was checked.", "levels": "Passed in HSE06 and DD-r²SCAN, and missed in the other two. 55 of 57 were found, and missed by 0.13 eV on average (10% of the gap), and by up to 0.67. DD-r²SCAN's missed by 0.13, HISS's by 0.18 and r²SCAN's by 0.28. Differences within a host missed by 0.14 eV, which is 90% of their mean size, though those over 0.2 eV had the right sign in 93% of pairs. The only three in oxides (Ga₂O₃ and ZnO) were all about 0.4 eV too shallow (34 to 71% of their depth). HSE06's gaps of GaN and AlN are 8% too narrow, and the other hybrids' 5 to 16% too wide. Oxides' gaps may be further off.", "relaxation_energies": "Missed. 20 were too large by 0.17 eV on average (53% of the measured mean), as an offset and not a factor, and the other hybrids' were larger still. In GaN about 0.07 eV of that comes from how the measured ones are defined. Changes within a host were good to 28%, and those over 0.1 eV had the right sign in 96% of pairs. Ten phonon energies were 37% too low, largely as they leave out the ions beyond the cell.", "light": "Missed. All 16 energies were too low, by 0.45 eV on average (17%; DD-r²SCAN's missed by 12% and HISS's by 11%) and by up to 1.3 in ZnO, though changes over 0.2 eV within a host all had the right sign. Ten widths in GaN were within 11% on average, but their order was unreliable.", "cross_sections": "Missed badly. 30 of 44 got a value. The 16 that release under three times their relaxation energy were off by a median factor of 10, and by up to 10⁵. The other 14 were off by a median factor of about 6,000, and by up to 10¹⁰ or more, nearly all too low, as were all 7 at attractive centres.", "barriers": "Missed. The cross-sections' own had a value for only 11, which missed by 0.02 eV on average, or as much as their size. Of the 16 classical barriers on the curves, 8 were under 0.1 eV, and the rest were 0.12 to 2.3 eV. So a high barrier or a small cross-section here doesn't show that the real capture is slow."}, "known_error": "A random sample, of 69 levels of 25 defects, was repeated in HSE06 in a cell about twice as large, at one k-point. In gaps over 2 eV the levels moved by 0.3% of the gap on average, the relaxation energies by 1.5% of their mean and the barriers by 5% of theirs. In narrower gaps those were 1.3%, 7% and 27%, the last mostly in a few cases. Cross-sections typically moved under twofold, but at worst by over 10⁵ (in Ge). By the later, fuller set of those repeats, about one in nine distances between the minima, and one in seven Huang–Rhys factors, moved by 10% or more. Searching 26 crossings in all coordinates changed their barriers by about 20% of their mean, and lowered 5 by over 0.1 eV. In a small cell, VASP's HSE06 repeated 172 sums of the two relaxation energies to 0.3% of their mean in the wider gaps, and to 0.5% in the narrower. In one more it ended in another electronic state, and was 55% higher. A barrier that rests on an extended curve is rough. Searching 61 defects again, with three times the random moves, found a lower state at 7 of their 183 stable charges (4%).", "definitions": "Q is the mass-weighted distance along the straight line from the higher charge's minimum (x = 0) to the lower's (x = 1). A charge's relaxation energy is its energy at the other's structure above its own minimum. Its phonon energy is from the cell's curvature along Q about that minimum, and its Huang–Rhys factor counts the phonons in its relaxation. A barrier on the curves is the least classical energy at which the two states meet, with the carrier at its band's edge. Tunnelling or a crossing off the line can make a real activation energy far lower, and a repulsive centre's field adds to it. Marcus's is (released − λ)²/4λ, for the mean relaxation energy λ, where the two are within twofold. A capture is inverted if it releases more than the final charge's relaxation energy. Light's energies are vertical ones, between the level and that band's edge. They're given where they lie in the gap and both charges keep the carrier on the defect, and don't show that it glows. A width is at half height, for a Gaussian. It takes one vibration along the line for all those in the cell, and so is narrower than they would give wherever soft and stiff ones both take part. A cross-section is for direct capture by many phonons alone, into one final structure, and is the coefficient over √(3kT/m), with the density-of-states mass. It leaves out capture through excited or hydrogen-like states, other vibrations, Auger capture and light, so a real one can be far larger. The carrier is taken to be in its band, though many oxides trap holes by themselves. A host's atom between the sites, with an empty site beside it, has sometimes just swung aside by about 1 Å, with its bonds whole. A small v is a vacancy.", "notes_with_values_in_HSE06_unless_they_name_another_method": ["In this host HSE06 traps a hole with no defect, about 0.11 eV from its band's edge. So a defect binds one only by as much as its level is deeper than that.", "Some of these results are doubtful; see the notes after them."], "band_gap_eV": {"HSE06": 5.72, "DD-r²SCAN": 6.58, "HISS": 6.58, "r²SCAN": 4.59}, "level_above_valence_band_eV": {"HSE06": 1.71, "DD-r²SCAN": 2.18, "HISS": 2.22, "r²SCAN": 0.99}, "distance_between_the_minima_u½Å": {"HSE06": 3.74, "DD-r²SCAN": 3.76, "HISS": 3.78, "r²SCAN": 3.52}, "longest_move_of_an_atom_Å": {"HSE06": 0.33, "DD-r²SCAN": 0.32, "HISS": 0.31, "r²SCAN": 0.31}, "part_of_each_relaxation_energy_from_ions_beyond_the_cell_eV": 0.28, "states": [{"charge": 0, "net_spin_μB": 1, "structure_in_HSE06": "One O lies between the sites, with 5 O at 2.07 to 2.66 Å, 2 Hf at 2.17 to 2.20 Å, 1 F at 2.29 Å and 1 Zr at 2.38 Å. One F lies 0.84 Å from a 3-fold site of O, with 2 Hf at 2.19 to 2.26 Å, 1 Zr at 2.27 Å and 6 O at 2.29 to 2.58 Å. One Zr lies on a 7-fold site of Hf, with 7 O at 2.03 to 2.38 Å and 1 F at 2.27 Å.", "relaxation_is_a_rough_one_from_an_extended_curve_in": "r²SCAN", "relaxation_energy_eV": {"HSE06": 1.53, "DD-r²SCAN": 1.61, "HISS": 1.72, "r²SCAN": 1.25}, "phonon_energy_meV": {"HSE06": 29, "DD-r²SCAN": 29, "HISS": 29, "r²SCAN": 28}, "Huang_Rhys_factor": {"HSE06": 47.0, "DD-r²SCAN": 49.0, "HISS": 52.0, "r²SCAN": 38.0}}, {"charge": -1, "net_spin_μB": 0, "structure_in_HSE06": "One O lies between the sites, with 1 Zr at 2.05 Å, 2 Hf at 2.11 to 2.34 Å, 1 F at 2.30 Å and 4 O at 2.43 to 2.67 Å. One F lies between the sites, with 3 Hf at 2.15 to 2.66 Å, 6 O at 2.29 to 2.71 Å and 1 Zr at 2.38 Å. One Zr lies on a 7-fold site of Hf, with 7 O at 2.04 to 2.43 Å and 1 F at 2.38 Å. A 3-fold site of O is empty, 1.28 Å from the O, 1.11 Å from the F and 1.84 Å from the Zr.", "relaxation_energy_eV": {"HSE06": 1.88, "DD-r²SCAN": 1.91, "HISS": 1.98, "r²SCAN": 1.68}, "phonon_energy_meV": {"HSE06": 32, "DD-r²SCAN": 32, "HISS": 33, "r²SCAN": 31}, "Huang_Rhys_factor": {"HSE06": 54.0, "DD-r²SCAN": 54.0, "HISS": 56.0, "r²SCAN": 48.0}}], "electron_capture": {"reaction": "Zr_Hf–F_i(0) + e⁻ → Zr_Hf–F_i(-1)", "centre": "neutral", "energy_released_eV": {"HSE06": 4.01, "DD-r²SCAN": 4.4, "HISS": 4.35, "r²SCAN": 3.6}, "Marcus's_barrier_eV": {"HSE06": 0.78, "DD-r²SCAN": 0.99, "HISS": 0.85, "r²SCAN": 0.78}, "emitted_light_eV": {"HSE06": 2.12, "DD-r²SCAN": 2.49, "HISS": 2.37, "r²SCAN": 1.91}, "its_width_at_0_K_eV": {"HSE06": 0.65, "DD-r²SCAN": 0.65, "HISS": 0.66, "r²SCAN": 0.62}, "absorbed_light_that_frees_the_carrier_eV": {"HSE06": 5.54, "DD-r²SCAN": 6.01, "HISS": 6.07}, "doubts_on_the_cross_section": "With the coupling at Zr_Hf–F_i(0) instead, HSE06 gives 8.7e-22 cm².", "direct_multiphonon_cross_section_at_300_K_cm²": {"HSE06": 5e-24, "DD-r²SCAN": "under 1e-24", "HISS": "under 1e-24", "r²SCAN": 2.5e-23}, "in_HSE06": {"coupling_eV_per_u½Å": 0.0006, "coupling_taken_at": "Zr_Hf–F_i(-1)", "Sommerfeld_factor_at_300_K": 1.0, "coefficient_at_300_K_cm³_per_s": 4.6e-17, "cross_section_cm²": {"150 K": "under 1e-24", "450 K": 1e-22}, "its_activation_energy_near_300_K_eV": 0.19}}, "hole_capture": {"reaction": "Zr_Hf–F_i(-1) + h⁺ → Zr_Hf–F_i(0)", "centre": "attractive", "energy_released_eV": {"HSE06": 1.71, "DD-r²SCAN": 2.18, "HISS": 2.22, "r²SCAN": 0.99}, "barrier_rests_on_an_extended_curve_in": "HSE06, DD-r²SCAN, HISS and r²SCAN", "barrier_on_the_curves_eV": {"HSE06": 0.01, "DD-r²SCAN": 0.07, "HISS": 0.05, "r²SCAN": 0.02}, "Marcus's_barrier_eV": {"HSE06": 0.0, "DD-r²SCAN": 0.02, "HISS": 0.02, "r²SCAN": 0.04}, "emitted_light_eV": {"HSE06": 0.18, "DD-r²SCAN": 0.57, "HISS": 0.51}, "absorbed_light_that_frees_the_carrier_eV": {"HSE06": 3.6, "DD-r²SCAN": 4.09, "HISS": 4.21, "r²SCAN": 2.67}, "doubts_on_the_cross_section": "A value over 1.4e-14 cm² passes what s-wave scattering allows at 300 K, so it only shows that the capture is very fast.", "direct_multiphonon_cross_section_at_300_K_cm²": {"HSE06": 1.6e-14, "DD-r²SCAN": 3.3e-15, "HISS": 5.2e-15, "r²SCAN": 9.9e-15}, "its_range_among_the_hybrids_in_decades": 0.7, "in_HSE06": {"coupling_eV_per_u½Å": 0.0051, "coupling_taken_at": "Zr_Hf–F_i(0)", "Sommerfeld_factor_at_300_K": 15.0, "coefficient_at_300_K_cm³_per_s": 1.1e-07, "cross_section_cm²": {"150 K": 3.4e-14, "450 K": 1e-14}, "its_activation_energy_near_300_K_eV": -0.03}}, "agreement_between_methods": {"the_level_lies": {"in the gap's lower half": "HSE06, DD-r²SCAN, HISS and r²SCAN"}, "the_lower_barrier_on_the_curves_is": {"the hole's": "HSE06, DD-r²SCAN, HISS and r²SCAN"}, "the_electron's_capture_is": {"inverted": "HSE06, DD-r²SCAN, HISS and r²SCAN"}, "the_hole's_capture_is": {"inverted": "HSE06, DD-r²SCAN and HISS", "not inverted": "r²SCAN"}, "range_of_λ_among_the_hybrids_as_percent_of_its_mean": 8}, "atoms_in_HSE06": {"orbital_that_takes_the_carrier": "By Löwdin's projections at x = 0.5 and one k-point, which can make like atoms differ, it has 52% on O1 (mostly p) and 29% on O3 (mostly p), and 2% on the half of the atoms that is furthest from the defect.", "bonds_and_near_distances_that_change_most_Å_from_0_to_-1": ["O1–O3 2.06 → 2.42", "O1–Zr1 2.379 → 2.051", "Hf4–F1 2.914 → 2.660", "O6–Zr1 2.197 → 2.427", "O1–Hf1 2.173 → 2.339", "F1–Zr1 2.272 → 2.382", "O10–Hf1 2.270 → 2.366"], "columns": "atom | place at x = 0, in Å from the defect's middle | move to x = 1, in Å | moments at x = 0 and 1, in μB | Bader charges likewise", "nearest_atoms": ["O1 | -0.90 0.12 1.02 | -0.01 0.06 -0.32 | 0.59 0.00 | -0.96 -1.33", "F1 | -0.21 -0.88 -0.93 | 0.05 -0.25 -0.12 | 0.00 0.00 | -0.81 -0.82", "Zr1 | 1.11 0.76 -0.09 | -0.17 -0.05 0.06 | 0.01 0.00 | 2.75 2.72", "O2 | 0.06 2.40 0.51 | 0.06 0.12 -0.02 | 0.03 0.00 | -1.32 -1.33", "O3 | -1.09 -1.41 2.39 | -0.03 -0.06 0.06 | 0.34 0.00 | -1.15 -1.34", "O4 | 0.37 1.40 -1.97 | -0.01 -0.03 0.03 | 0.00 0.00 | -1.35 -1.36", "O5 | 1.83 -0.73 1.25 | -0.03 -0.02 0.03 | 0.00 0.00 | -1.40 -1.41", "Hf1 | -2.08 0.39 2.82 | 0.06 -0.05 -0.07 | 0.00 0.00 | 2.77 2.77", "Hf2 | -1.72 -1.81 0.36 | 0.07 0.04 0.01 | 0.00 0.00 | 2.79 2.77", "O6 | 2.70 1.88 -1.11 | 0.03 0.03 -0.04 | 0.00 0.00 | -1.40 -1.41", "O7 | 2.29 1.80 1.48 | -0.01 -0.01 0.00 | 0.00 0.00 | -1.40 -1.40", "Hf3 | -1.31 0.36 -2.47 | -0.01 0.00 0.01 | 0.00 0.00 | 2.77 2.76", "O8 | 2.30 -0.77 -1.38 | 0.00 0.00 0.02 | 0.00 0.00 | -1.40 -1.40", "O9 | -0.06 -1.04 -3.26 | 0.02 0.06 -0.07 | 0.00 0.00 | -1.34 -1.34", "Hf4 | 1.59 -2.20 -2.80 | -0.03 0.02 0.02 | 0.00 0.00 | 2.78 2.79", "O10 | -3.23 1.91 4.05 | 0.01 0.00 -0.01 | 0.00 0.00 | -1.41 -1.41"]}, "curves_in_HSE06": {"columns": "x | Q in u½Å | the cell's energy in eV above its own minimum, of Zr_Hf–F_i(0) | of Zr_Hf–F_i(-1). Brackets mark a point that the curve leaves out, as one charge's electrons are changing their state there or before it, and a dash one that wasn't obtained.", "points": ["-1.24 | -4.65 | 2.623 | (7.455)", "-0.94 | -3.53 | 1.425 | (5.981)", "-0.64 | -2.40 | 0.621 | 4.317", "-0.32 | -1.21 | 0.152 | 2.808", "0.00 | 0.00 | 0.000 | 1.600", "0.25 | 0.94 | 0.083 | 0.904", "0.50 | 1.87 | 0.326 | 0.406", "0.75 | 2.81 | 0.720 | 0.103", "1.00 | 3.74 | 1.244 | 0.000", "1.29 | 4.84 | (1.715) | 0.149", "1.58 | 5.93 | – | 0.614", "1.87 | 7.00 | – | 1.416", "2.16 | 8.08 | – | 2.614"]}, "host_crystal": {"primitive_cell_Å": ["5.1136 0.0000 -0.0068", "0.0000 5.1816 0.0000", "-0.8647 0.0000 5.2237"], "supercell_matrix": [[-1, 2, -1], [1, 2, 1], [2, -1, -1]], "nearest_image_Å": 12.4, "means_over_directions_in_r²SCAN": {"optical_permittivity": 4.55, "static_permittivity": 17.6, "mean_longitudinal_optical_phonon_meV": 83}, "masses_of_one_band_and_valley_in_HSE06": {"electron": {"density_of_states": 1.6, "harmonic_mean": 1.3}, "hole": {"density_of_states": 3.1, "harmonic_mean": 2.7}}}, "notes_on_the_results": {"notes_with_values_in_HSE06_unless_they_name_another_method": ["This Zr_Hf–F_i(-1) lies 0.42 eV above the lowest that was found at that charge, and so is metastable. The level between the two charges' lowest states is at 1.29 eV from the valence band's edge."]}, "run_times": ["HSE06 relaxation and search for lower electronic states in our DFT code, 4 runs (145 atoms): 29 to 56 s each on one H100.", "HSE06 in our DFT code: both charges' relaxations, the points of both curves, and the searches for lower electronic states (145 atoms): 267 s on one H100.", "HSE06 relaxation of the perfect supercell, and band edges in the primitive cell, in our DFT code (144 atoms): 19 s on one H200.", "HSE06 electron–phonon couplings with the band edges in our DFT code (145 atoms): 168 s on one H100.", "DD-r²SCAN in our DFT code: both charges' relaxations, the points of both curves, and the searches for lower electronic states (145 atoms): 327 s on one H100.", "DD-r²SCAN relaxation of the perfect supercell, and band edges in the primitive cell, in our DFT code (144 atoms): 26 s on one H200.", "HISS in our DFT code: both charges' relaxations, the points of both curves, and the searches for lower electronic states (145 atoms): 310 s on one H100.", "HISS relaxation of the perfect supercell, and band edges in the primitive cell, in our DFT code (144 atoms): 49 s on one H200.", "r²SCAN in our DFT code: both charges' relaxations, the points of both curves, and the searches for lower electronic states (145 atoms): 1,091 s on 32 vCPUs (Intel Xeon 6975P-C).", "r²SCAN relaxation of the perfect supercell, and band edges in the primitive cell, in our DFT code (144 atoms): 21 s on 32 vCPUs (AMD EPYC)."]}